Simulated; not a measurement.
{"formula": "Cu3Ti2Nb2O12", "space_group": "C2/m", "property": "relaxed structure and formation energy", "method": {"name": "r²SCAN", "program": "dft", "known_error": "On oxides and halides in our tests, it missed measured formation enthalpies by 0.07 eV per atom and volumes by 1% on average. Its competing phases and elements may have used any of our builds. Put on one zero, their energies agreed within 0.13 meV per atom in nine of ten, but about one magnetic run in fifty ended in another state."}, "notes": ["A learned potential took the relaxation's first steps, and DFT finished it. No distortion of lower symmetry was looked for, except any that an order of spins or orbitals brings, so the crystal may be unstable against one.", "The hull is built from a list of measured and predicted phases of these elements, in the same method. Most of those were relaxed by a learned potential and then loosely by DFT, which in a few left the potential's cell as it was.", "In our tests the cohesive energies of 22 transition metals missed by 0.4 eV per atom on average, and a compound carries its elements' errors in proportion.", "A label such as Cu1 counts that element's sites, in the structure's order.", "The formation energy is relative to fcc Cu, ω-Ti (lower in r²SCAN than its usual form), bcc Nb and O₂ molecules.", "Our list of phases has no other structure of this formula, so none was compared.", "The relaxed crystal is itself among the listed phases, one from the Materials Project.", "Its gap is called direct or indirect in the zone of the magnetic cell, which is twice as large as the crystal's primitive cell and folds its bands.", "r²SCAN can choose the wrong magnetic order, or give one to a crystal that really has none."], "caution": "Some of these results are doubtful; see the notes after them.", "structure": {"cell": {"a": 10.455, "b": 7.441, "c": 7.432, "beta": 134.66}, "sites": [["Cu", "2a", 0, 0, 0], ["Cu", "2b", 0, 0.5, 0], ["Cu", "2c", 0, 0, 0.5], ["Ti", "4e", 0.25, 0.25, 0], ["Nb", "4f", 0.25, 0.25, 0.5], ["O", "4i", 0.3158, 0, 0.0038], ["O", "4i", 0.3207, 0, 0.6322], ["O", "8j", 0.0005, 0.1882, 0.6823], ["O", "8j", 0.1883, 0.1819, 0.1878]], "relaxed_in": "r²SCAN", "before_relaxation": {"source": "a calculated one from the Materials Project", "space_group": "C2/m", "cell": {"a": 10.582, "b": 7.542, "c": 7.528, "beta": 134.61}, "sites": [["Cu", "2a", 0, 0, 0], ["Cu", "2b", 0, 0.5, 0], ["Cu", "2c", 0, 0, 0.5], ["Ti", "4e", 0.25, 0.25, 0], ["Nb", "4f", 0.25, 0.25, 0.5], ["O", "4i", 0.3164, 0, 0.0052], ["O", "4i", 0.3219, 0, 0.6345], ["O", "8j", 0.0019, 0.1882, 0.6829], ["O", "8j", 0.1883, 0.1811, 0.1867]]}}, "values": {"formation_energy_eV_per_atom": -2.327, "energy_above_hull_meV_per_atom": 31, "cohesive_energy_eV_per_atom": 5.91, "band_gap_eV": 1.09, "gap_is_direct": false, "least_direct_gap_eV": 1.21, "density_g_per_cm3": 5.36, "volume_Å3_per_atom": 10.82, "magnetic_order": "antiferromagnetic", "kind_of_order_is_decided_in_this_method": true, "net_moment_μB_per_formula_unit": 0.0, "dimensions_of_bonding": 3, "is_polar": false, "nearest_neighbours_Å": {"Cu–O": 1.94, "Ti–O": 1.97, "Nb–O": 1.98}, "neighbours": {"Cu1, Cu2 and Cu3": "8 O (4 at 1.94 to 1.95 and 4 at 2.75 Å) [CuO₄ square; more O from 3.28 Å]", "Ti": "6 O (2 at 1.97 and 4 at 1.98 Å) [TiO₆ octahedron]", "Nb": "6 O (2 at 1.98 and 4 at 1.99 Å) [NbO₆ octahedron]", "O1": "2 Cu at 1.95 and 2.75 Å and 2 Ti at 1.98 Å", "O2": "2 Cu at 1.94 and 2.75 Å and 2 Nb at 1.99 Å", "O3 and O4": "2 Cu (1 at 1.95 and 1 at 2.75 Å), 1 Nb at 1.98 to 1.99 Å and 1 Ti at 1.97 to 1.98 Å"}, "shortest_distances_of_other_pairs_Å": {"Cu–Ti": 3.21, "Cu–Nb": 3.21, "Cu–Cu": 3.72, "Ti–Nb": 3.72, "Ti–Ti": 3.72, "Nb–Nb": 3.72}, "lowest_mixture_of_other_formulas": [{"formula": "Nb2O5", "space_group": "C2/c", "share_of_atoms": 0.368, "formation_energy_eV_per_atom": -2.889, "structure_is_from": "the Materials Project"}, {"formula": "CuO", "space_group": "C2/c", "share_of_atoms": 0.316, "formation_energy_eV_per_atom": -0.771, "structure_is_from": "the Materials Project"}, {"formula": "TiO2", "space_group": "I4_1/amd", "share_of_atoms": 0.316, "formation_energy_eV_per_atom": -3.326, "structure_is_from": "the Materials Project"}], "energy_above_that_mixture_meV_per_atom": 31}, "notes_on_the_results": {"notes": ["Through its 8 O, each Cu shares edges with 4 Cu, 4 Ti and 4 Nb. Through its 6 O, Ti shares edges with 6 Cu, and corners with 2 Ti (Ti–O–Ti 140°) and 4 Nb. Through its 6 O, Nb shares edges with 6 Cu, and corners with 4 Ti and 2 Nb (Nb–O–Nb 139°).", "The TiO₂ in the mixture lies 14 meV per atom below its usual form, which is in space group P4_2/mnm (COD 9001681).", "Without a U, the gap in r²SCAN of a compound with moments on an open d shell can be several times too narrow."]}, "run_times": {"relaxation_and_ground_state": ["The learned potential PET-MAD, first guess at the structure, which DFT may not use (19 atoms): 25 s on 4 vCPUs (AMD EPYC).", "r²SCAN single point, 2 runs (19 atoms): 11 s (45 k-points, spin-polarised) and 15 s (100 k-points, light settings) on 4 vCPUs (AMD EPYC).", "r²SCAN single point, 23 runs (spin-polarised): from 7 s (19 atoms, 100 k-points, light settings) to 44 s (38 atoms, 48 k-points, light settings) on 16 vCPUs, summing to 7.9 min.", "r²SCAN relaxation (19 atoms, 100 k-points, spin-polarised, 5 steps): 17 s on 16 vCPUs (AMD EPYC).", "r²SCAN single point with band energies, 2 runs (38 atoms, 96 k-points, spin-polarised): 41 s (bands at 20 k-points) and 57 s (bands at 47 k-points) on 16 vCPUs (AMD EPYC).", "Together these used 2.7 vCPU-hours."]}}